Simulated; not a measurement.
{"material": "amorphous Hf₃₄Al₃₁Si₂₉La₆ oxynitride with 13% N", "family": "amorphous high-κ oxides", "design": {"base": "Hf", "second": "Al", "second_percent": 31, "third": "Si", "third_percent": 29, "fourth": "La", "fourth_percent": 6, "nitrogen": 13}, "nominal_atomic_percent": {"Al": 11.46, "Hf": 12.57, "La": 2.22, "N": 8.19, "O": 54.83, "Si": 10.72}, "method": "One cell of this glass, which learned potentials quenched from the melt and DFT then relaxed. One cell's values scatter about the glass's. Springs kept the hot anions from pairing. So fast a quench leaves more disorder than a real glass has, and the composition may really crystallise or unmix. VASP then calculated the cells in r²SCAN+rVV10 at one k-point, without spin. A cell counts as relaxed if no force is over 0.15 eV/Å. A learned potential proposes how the ions follow a strain or a field, and directions in which it slides are pinned. That can leave one cell's modulus a fifth too high. The moduli are Voigt's averages, an upper bound. Neighbours are counted within 1.32 times the cation's usual distance to its three nearest anions, and their means are over the cations. The mean bond length averages each kind of bond's median. The formation energy is from the elements' crystals and molecules, whose runs had their own cutoff and k-meshes, with no correction. The electrons' responses are plain r²SCAN's. The spectrum is of independent electrons on a finer mesh, with the empty bands raised by HSE06's shift. Tauc's line is fitted where α is 30,000 to 200,000 per cm, and no gap is given where it ends well below the cells' lowest transitions. The index is at 633 nm, from ε∞ in a finite field, with that spectrum's dispersion.", "check_against_measurements": {"summary": "Against measurements on dense films and bulk glasses of oxides and oxynitrides, this method's mean error, and its root-mean-square error in a change, were: density 1% low and 5% (45 cases); Young's modulus 18% low and 21% (29 cases); index 1% high and 3% (34 cases); dielectric constant κ 3% low and 37% (76 cases); Tauc gap 13% low and 23% (31 cases, and 1 with no value). Over amorphous materials of all sorts, they were 1% high and 2% for 50 bond lengths, and 1% high and 13% for 53 coordination numbers. No formation energy or thermal conductivity was compared.", "properties": {"density": {"bar": "met", "least_change_taken_as_resolved": "12%"}, "Young's modulus": {"bar": "missed, with an error in a change of 21% (23% among films), against a bar of 11% and 64% for predicting no change", "least_change_taken_as_resolved": "26%"}, "refractive index": {"bar": "missed, with an error in a change of 4.1% among films, against a bar of 3.5% and 19% for predicting no change", "least_change_taken_as_resolved": "7%"}, "dielectric constant κ": {"bar": "missed, with an error in a change of 37% (45% among films), against a bar of 15% and 90% for predicting no change", "least_change_taken_as_resolved": "57%"}, "Tauc gap": {"bar": "missed, with an error in a change of 23%, against a bar of 9% and 39% for predicting no change", "least_change_taken_as_resolved": "26%"}, "mean bond length": {"bar": "missed, with an error in a change of 2.7% among films, against a bar of 2% and 22% for predicting no change", "least_change_taken_as_resolved": "4%"}, "mean coordination number": {"bar": "missed, with an error in a change of 13% (15% among films), against a bar of 10% and 69% for predicting no change", "least_change_taken_as_resolved": "17%"}}}, "atoms_in_the_cell": {"Al": 11, "Hf": 13, "La": 2, "N": 9, "O": 54, "Si": 11}, "density_g_per_cm3": 5.868, "youngs_modulus_gpa": 134.848, "mean_coordination": 5.243, "mean_bond_length_angstrom": 1.973, "formation_energy_ev_per_atom": -3.069, "static_dielectric_constant": 13.334, "refractive_index": 1.917, "tauc_gap_ev": 4.91, "bulk_modulus_gpa": 111.549, "shear_modulus_gpa": 51.924, "electronic_dielectric_constant": 3.583, "hse06_gap_between_levels_at_gamma_ev": 4.78, "failures": [], "structure_from_the_learned_potential": {"cubic_cell_side_angstrom": 10.6, "positions_angstrom": {"Al": [[4.361, 4.993, 6.165], [5.781, 4.193, 3.231], [3.636, 3.321, 1.6], [0.701, 4.348, 2.927], [7.162, 1.008, 7.789], [7.922, 9.335, 1.394], [7.073, 5.155, 5.5], [6.58, 1.525, 1.831], [10.196, 10.141, 7.463], [3.657, 4.762, 9.148], [3.104, 5.009, 3.741]], "Hf": [[9.57, 7.734, 9.971], [6.316, 7.327, 9.459], [10.491, 1.866, 4.433], [9.333, 5.095, 7.844], [1.32, 3.917, 6.562], [4.324, 9.478, 7.75], [3.068, 7.954, 3.969], [0.136, 7.068, 2.23], [2.137, 1.8, 9.979], [7.603, 4.964, 0.772], [1.278, 7.046, 7.627], [3.035, 8.068, 10.448], [0.779, 10.039, 1.619]], "La": [[9.082, 1.852, 10.249], [4.476, 1.813, 4.842]], "N": [[1.161, 8.729, 3.313], [5.625, 4.149, 5.047], [6.992, 7.05, 5.223], [5.29, 0.378, 1.056], [4.873, 8.845, 9.836], [4.399, 4.985, 2.293], [3.917, 6.237, 10.292], [0.228, 6.016, 9.222], [7.417, 4.774, 2.796]], "O": [[0.685, 5.141, 1.244], [0.743, 3.249, 10.158], [2.381, 2.528, 7.959], [9.734, 3.196, 2.879], [2.931, 1.601, 1.35], [3.915, 7.622, 2.017], [1.505, 7.975, 5.716], [6.17, 8.495, 7.571], [3.763, 10.517, 3.428], [9.105, 6.47, 0.926], [3.57, 0.395, 9.41], [1.042, 7.906, 0.466], [10.248, 3.388, 7.596], [0.364, 0.774, 2.946], [8.609, 4.409, 5.161], [9.966, 5.588, 3.325], [7.147, 2.603, 8.541], [9.683, 8.943, 1.339], [2.748, 8.292, 8.379], [6.215, 6.597, 0.893], [5.099, 2.617, 2.545], [7.696, 9.634, 5.139], [10.425, 8.512, 8.181], [6.663, 1.068, 3.619], [7.265, 2.914, 0.849], [1.832, 6.213, 3.27], [2.559, 5.318, 7.748], [4.503, 8.603, 5.737], [3.43, 3.477, 10.382], [7.656, 8.619, 10.363], [0.596, 3.789, 4.699], [6.373, 4.979, 9.638], [8.774, 0.381, 8.095], [7.336, 4.784, 7.259], [9.536, 7.957, 4.359], [8.223, 6.746, 8.796], [7.983, 0.474, 1.264], [3.806, 6.295, 4.808], [5.143, 6.335, 7.071], [2.321, 3.612, 2.819], [4.803, 3.983, 7.89], [3.452, 0.385, 6.673], [5.907, 0.281, 8.748], [6.418, 0.989, 6.19], [1.063, 0.358, 8.037], [7.425, 8.489, 2.824], [0.565, 0.653, 0.033], [1.47, 1.766, 5.764], [10.517, 10.046, 5.692], [2.783, 9.757, 1.12], [3.075, 3.989, 5.392], [8.754, 1.477, 5.189], [0.153, 5.732, 6.565], [9.135, 4.303, 10.066]], "Si": [[4.63, 6.302, 1.293], [7.877, 8.224, 4.335], [3.784, 0.256, 1.855], [0.335, 8.747, 4.81], [8.836, 4.444, 3.577], [0.15, 4.751, 10.362], [7.436, 0.613, 4.942], [5.746, 7.598, 6.233], [6.382, 4.008, 8.333], [5.041, 10.522, 10.082], [2.095, 1.149, 7.115]]}}, "structure_relaxed_by_dft": {"cubic_cell_side_angstrom": 10.587, "positions_angstrom": {"Al": [[4.345, 4.997, 6.166], [5.779, 4.171, 3.221], [3.631, 3.306, 1.603], [0.724, 4.367, 2.939], [7.156, 1.0, 7.782], [7.91, 9.32, 1.388], [7.05, 5.146, 5.482], [6.574, 1.518, 1.828], [10.185, 10.12, 7.462], [3.653, 4.756, 9.147], [3.12, 5.011, 3.739]], "Hf": [[9.562, 7.722, 9.964], [6.31, 7.313, 9.432], [10.483, 1.871, 4.415], [9.304, 5.093, 7.79], [1.316, 3.923, 6.561], [4.308, 9.474, 7.743], [3.089, 7.977, 3.967], [0.137, 7.057, 2.239], [2.131, 1.793, 9.964], [7.597, 4.973, 0.775], [1.284, 7.039, 7.625], [3.027, 8.057, 10.445], [0.776, 10.024, 1.604]], "La": [[9.071, 1.865, 10.228], [4.462, 1.818, 4.841]], "N": [[1.182, 8.726, 3.31], [5.604, 4.13, 5.039], [6.989, 7.038, 5.223], [5.283, 0.366, 1.064], [4.874, 8.828, 9.826], [4.407, 4.971, 2.28], [3.921, 6.226, 10.277], [0.229, 6.008, 9.198], [7.412, 4.78, 2.813]], "O": [[0.68, 5.136, 1.241], [0.733, 3.242, 10.143], [2.371, 2.528, 7.95], [9.725, 3.194, 2.882], [2.92, 1.587, 1.356], [3.901, 7.604, 2.006], [1.511, 7.961, 5.708], [6.157, 8.49, 7.559], [3.754, 10.47, 3.435], [9.1, 6.457, 0.934], [3.563, 0.384, 9.394], [1.032, 7.902, 0.46], [10.223, 3.382, 7.589], [0.375, 0.772, 2.935], [8.605, 4.416, 5.185], [9.953, 5.587, 3.332], [7.141, 2.595, 8.534], [9.668, 8.928, 1.344], [2.752, 8.282, 8.371], [6.215, 6.589, 0.895], [5.085, 2.6, 2.547], [7.684, 9.621, 5.132], [10.415, 8.497, 8.18], [6.655, 1.065, 3.611], [7.247, 2.921, 0.865], [1.825, 6.185, 3.268], [2.562, 5.32, 7.745], [4.494, 8.608, 5.718], [3.42, 3.469, 10.378], [7.648, 8.599, 10.353], [0.595, 3.794, 4.698], [6.363, 4.969, 9.63], [8.767, 0.375, 8.091], [7.3, 4.781, 7.244], [9.529, 7.951, 4.333], [8.213, 6.727, 8.78], [7.973, 0.473, 1.249], [3.824, 6.303, 4.794], [5.13, 6.338, 7.068], [2.332, 3.607, 2.824], [4.786, 3.974, 7.88], [3.453, 0.395, 6.66], [5.907, 0.277, 8.743], [6.403, 0.983, 6.185], [1.068, 0.353, 8.024], [7.4, 8.479, 2.816], [0.554, 0.654, 0.023], [1.475, 1.768, 5.745], [10.498, 10.028, 5.69], [2.78, 9.735, 1.113], [3.061, 4.005, 5.392], [8.745, 1.485, 5.18], [0.157, 5.738, 6.547], [9.117, 4.31, 10.055]], "Si": [[4.63, 6.287, 1.283], [7.865, 8.211, 4.326], [3.779, 0.243, 1.858], [0.344, 8.736, 4.798], [8.831, 4.44, 3.592], [0.147, 4.75, 10.34], [7.427, 0.615, 4.937], [5.737, 7.596, 6.218], [6.365, 3.998, 8.326], [5.04, 10.5, 10.076], [2.091, 1.152, 7.099]]}}, "run_times": ["melt and quench on the learned potential PET-MAD-S 1.6 (with VASP's single points, to correct its pressure), 6 runs (97 to 103 atoms): 7,756 to 8,860 s each on 4 vCPUs (AMD EPYC).", "r²SCAN+rVV10 relaxation in VASP, 6 runs (97 to 103 atoms): 274 to 417 s each on 16 vCPUs (AMD EPYC, Intel Xeon).", "r²SCAN response to a field in VASP, 4 runs (100 atoms): 1,355 to 2,287 s each on 16 vCPUs (AMD EPYC, Intel Xeon).", "r²SCAN+rVV10 force constants in VASP, 4 runs (100 atoms): 507 to 778 s each on 16 vCPUs (AMD EPYC, Intel Xeon).", "r²SCAN+rVV10 elastic constants in VASP, 6 runs (97 to 103 atoms): 923 to 1,635 s each on 16 vCPUs (AMD EPYC, Intel Xeon).", "HSE06 levels in VASP, 4 runs (100 atoms): 213 to 295 s each on 16 vCPUs (AMD EPYC, Intel Xeon).", "r²SCAN optical spectrum in VASP, 4 runs (100 atoms): 550 to 926 s each on 16 vCPUs (AMD EPYC)."]}